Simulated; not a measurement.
{"formula": "V4Ni15Cu", "space_group": "P4/mmm", "property": "orbital make-up of the electronic states", "method": {"name": "r²SCAN, with Löwdin's projections of the states", "program": "our DFT code", "known_error": "In our tests on 61 crystals, our DFT code and VASP agreed within 0.05 eV on a centre and 1 point on a share nine times in ten, but another choice of orbitals often changes a share by 10 to 60% of itself, and typically moves a centre by 0.1 eV, or by 0.3 for an early metal's d and 0.7 for a metal's p."}, "notes": ["Our DFT code projects the states on free atoms' orbitals, made orthogonal by Löwdin's method, and our own script averages over energy, so counts and shares are approximate.", "A shell's centre is the mean energy of the middle 80% of its filled states, over all its element's atoms, and its marks are the means around their 10% and 90% points. Its count includes its share of the bonds, so a formally empty shell has one too.", "Energies are from the Fermi level, and states are counted down to −12 eV, or −17 for V 3d. A shell may have gaps between its marks, so its centre is a mean and needn't be a level. Weight in a distant band can pull a mark far out, and the centre too.", "Densities of states are of both spins, and are converged to about 5%, except beside narrow peaks and in dips. Those at the Fermi level are averaged over about 0.1 eV, so beside a steep edge they take in its tail.", "The rest of the states lies in shells that aren't named, such as most elements' outer s, or in no orbital, as between the atoms. Most metals' empty p shells aren't projected on, so their neighbours' counts and shares take in part of that weight.", "The remaining notes are on the crystal's structure and ground state.", "r²SCAN can give a metal moments that are too large, or that the real one lacks, and can choose the wrong order."], "values": {"filled_shells": {"V 3d": {"electrons_per_atom": 3.9, "centre_eV": -2.91, "lower_mark_eV": -5.0, "upper_mark_eV": -0.7}, "Ni 3d": {"electrons_per_atom": 8.8, "centre_eV": -2.38, "lower_mark_eV": -4.2, "upper_mark_eV": -0.8}, "Cu 3d": {"electrons_per_atom": 9.8, "centre_eV": -2.79, "lower_mark_eV": -4.3, "upper_mark_eV": -1.0}}, "states_at_the_fermi_level_per_eV_per_atom": 0.64, "mean_states_per_eV_per_atom_in_ranges_from_the_fermi_level": {"−1.5 to 0 eV": 1.36, "−0.3 to 0 eV": 0.75, "0 to 0.3 eV": 0.75, "0 to 1.5 eV": 1.13}, "shares_at_the_fermi_level_percent": {"Ni 3d": 48, "V 3d": 42, "Cu 3d": 2, "the rest": 8}, "states_at_the_fermi_level_per_eV_per_atom_of_its_element": {"V 3d": 1.35, "Ni 3d": 0.41, "Cu 3d": 0.29}}, "structure": {"cell": {"a": 3.519, "c": 17.546}, "sites": [["V", "2g", 0, 0, 0.1934], ["V", "2g", 0, 0, 0.3986], ["Ni", "1c", 0.5, 0.5, 0], ["Ni", "2e", 0, 0.5, 0.5], ["Ni", "2h", 0.5, 0.5, 0.2006], ["Ni", "2h", 0.5, 0.5, 0.3995], ["Ni", "4i", 0, 0.5, 0.1014], ["Ni", "4i", 0, 0.5, 0.2988], ["Cu", "1a", 0, 0, 0]], "relaxed_in": "r²SCAN", "starting_structure": "a calculated one from the Alexandria database"}, "ground_state": {"method": "r²SCAN", "program": "our DFT code", "energy_above_hull_meV_per_atom": 33, "magnetic_order": "antiferromagnetic"}, "notes_on_the_results": {"notes": ["Within 1.5 eV of the Fermi level the density of states, per eV and atom and averaged over about 0.1 eV, is highest (2.20) at the lower end of that range. Within 1.5 eV of the Fermi level it is lowest (0.64) at the Fermi level."]}, "run_times": {"this_property": ["Our DFT code, r²SCAN single point with density of states (40 atoms, 7×7×7 k-mesh, 13×13×13 k-mesh for the density of states, spin-polarised): 19 min on 16 vCPUs (Intel Xeon)."]}}